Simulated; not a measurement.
{"formula": "Sc7Mg2Co2", "space_group": "Imm2", "property": "Bader charges", "method": {"name": "r²SCAN, with Bader's analysis of the density", "program": "our DFT code", "known_error": "In our tests on over 100 crystals, our DFT code's and VASP's mean charges of an element differed by 0.01 e in the median, and by about 0.3 e at most, in perchlorates, where our DFT code's match a calculation with all the electrons."}, "notes": ["Sites are numbered by element in the order of the structure's list, and are given only where an element's atoms differ by 0.05 e or more.", "A Bader charge is not an oxidation state: in a salt it's usually smaller, and in an alloy it also counts how the atoms share the space.", "Our own script averages the atoms' charges, and gives any maximum of the density on a bond between two like atoms of a non-metal or metalloid to those atoms.", "Electrons between the atoms, as in an electride, count as an atom's unless the density has a maximum there.", "The remaining notes are on the crystal's structure and ground state.", "r²SCAN puts the magnetic metals Cr, Fe and Co too low in energy beside many of their compounds, so one that has been made can seem unstable, most of all where that element is among its competing phases.", "r²SCAN can give a metal moments that are too large, or that the real one lacks, and can choose the wrong order."], "structure": {"cell": {"a": 3.198, "b": 15.284, "c": 9.868}, "sites": [["Sc", "2a", 0, 0, 0], ["Sc", "4d", 0, 0.1792, 0.4698], ["Sc", "4d", 0, 0.3372, 0.6697], ["Sc", "4d", 0, 0.3503, 0.2812], ["Mg", "2a", 0, 0, 0.6287], ["Mg", "2b", 0, 0.5, 0.8493], ["Co", "4d", 0, 0.1856, 0.9734]], "relaxed_in": "r²SCAN", "starting_structure": "a calculated one from the Alexandria database"}, "values": {"mean_charges_e": {"Sc": 1.02, "Mg": -0.75, "Co": -2.81}, "charges_of_unlike_sites_e": {"Sc1": 0.81, "Sc2": 1.0, "Sc3": 1.02, "Sc4": 1.13, "Mg1": -0.89, "Mg2": -0.61}, "mean_basin_volumes_Å3": {"Sc": 16.9, "Mg": 29.9, "Co": 31.6}}, "ground_state": {"method": "r²SCAN", "program": "our DFT code", "energy_above_hull_meV_per_atom": 121, "magnetic_order": "ferrimagnetic"}, "run_times": {"this_property": ["Our DFT code, r²SCAN single point with Bader charges (11 atoms, 384 k-points, spin-polarised): 95 s on 16 vCPUs (AMD EPYC)."]}}